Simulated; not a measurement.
{"formula": "Ba2Pd3As2", "space_group": "P2_1/c", "property": "Bader charges", "method": {"name": "r²SCAN+rVV10, with Bader's analysis of the density", "program": "our DFT code", "known_error": "In our tests on over 100 crystals, our DFT code's and VASP's mean charges of an element differed by 0.01 e in the median, and by about 0.3 e at most, in perchlorates, where our DFT code's match a calculation with all the electrons."}, "notes": ["Sites are numbered by element in the order of the structure's list, and are given only where an element's atoms differ by 0.05 e or more.", "A Bader charge is not an oxidation state: in a salt it's usually smaller, and in an alloy it also counts how the atoms share the space.", "Our own script averages the atoms' charges, and gives any maximum of the density on a bond between two like atoms of a non-metal or metalloid to those atoms.", "Electrons between the atoms, as in an electride, count as an atom's unless the density has a maximum there."], "values": {"mean_charges_e": {"Ba": 1.3, "Pd": -0.52, "As": -0.52}, "charges_of_unlike_sites_e": {"Pd1": -0.67, "Pd2": -0.44}, "mean_basin_volumes_Å3": {"Ba": 28.0, "Pd": 24.3, "As": 23.2}}, "structure": {"cell": {"a": 6.569, "b": 6.879, "c": 8.363, "beta": 112.03}, "sites": [["Ba", "4e", 0.2026, 0.1184, 0.3864], ["Pd", "2a", 0, 0, 0], ["Pd", "4e", 0.4113, 0.5881, 0.3433], ["As", "4e", 0.3311, 0.6908, 0.6024]], "relaxed_in": "r²SCAN+rVV10", "starting_structure": "a calculated one from the Alexandria database"}, "ground_state": {"method": "r²SCAN+rVV10", "program": "our DFT code", "energy_above_hull_meV_per_atom": 60, "magnetic_order": "none"}, "run_times": {"this_property": ["Our DFT code, r²SCAN+rVV10 single point with Bader charges (14 atoms, 252 k-points): 34 s on 16 vCPUs (AMD EPYC)."]}}